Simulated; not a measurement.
{"formula": "LiMoS2", "space_group": "P-1", "property": "Seebeck coefficient against doping and temperature", "of": {"carriers": "electrons"}, "method": {"name": "Boltzmann equation at a constant relaxation time, on HSE06's bands with spin–orbit coupling, as our own script fitted them to its levels and r²SCAN's", "program": "The DFT code and BoltzTraP2 26.3.1", "known_error": "In our only tests with gaps over 1 eV in r²SCAN, on three oxides and TiCoSb, whose gaps reach 2.2 eV, it fell short of all 14 measured coefficients, typically by a third."}, "notes": ["BoltzTraP2 interpolated the bands from 478 k-points that symmetry leaves distinct, and misses further points near the edges by about 1 meV.", "Each mass is that of one parabolic band with as many electrons and the same conductivity or Seebeck coefficient.", "The values without an axis are for grains of all orientations side by side. In so low a symmetry the axes are the conductivity's principal ones, which are found anew at each doping and temperature.", "While one sign of carrier conducts, the coefficient depends on how the relaxation time changes with energy, and not on its length. The second set of values has scattering in proportion to the density of states, which in doped crystals missed measurements by more, nearly always falling short, and sometimes had the wrong sign.", "The highest power factor is sought among the dopings of 10¹⁷ to 10²¹ per cm³ that give the coefficient the carriers' own sign, and leave the Fermi level within 0.5 eV of the gap.", "Doping only moves the Fermi level in the static crystal's bands, which is crude at 10²¹ per cm³. Phonon drag and polarons are left out, and whether the crystal can be so doped or so heated isn't calculated.", "The remaining notes are on the crystal's structure and ground state.", "The gap in r²SCAN is typically 20 to 30% too narrow, by our tests."], "caution": "Some of these results are doubtful; see the notes after them.", "structure": {"cell": {"a": 6.261, "b": 6.646, "c": 6.774, "alpha": 61.05, "beta": 89.86, "gamma": 89.76}, "sites": [["Li", "2i", 0.0093, 0.4816, 0.2904], ["Li", "2i", 0.0209, 0.9903, 0.2596], ["Mo", "2i", 0.4965, 0.942, 0.808], ["Mo", "2i", 0.4999, 0.508, 0.7911], ["S", "2i", 0.2272, 0.6558, 0.931], ["S", "2i", 0.2545, 0.1817, 0.8958], ["S", "2i", 0.2804, 0.1535, 0.4294], ["S", "2i", 0.3, 0.678, 0.4091]], "relaxed_in": "r²SCAN", "starting_structure": "a calculated one from the Materials Project"}, "values": {"net_doping_per_cm3": [1e+18, 1e+19, 1e+20, 1e+21], "seebeck_coefficient_microvolt_per_K": {"300 K": [-609, -412, -222, -87], "600 K": [-709, -511, -315, -134], "900 K": [-753, -556, -359, -166]}, "seebeck_coefficient_with_scattering_by_density_of_states_microvolt_per_K": {"300 K": [-545, -348, -157, -13], "600 K": [-634, -436, -240, -64], "900 K": [-690, -492, -295, -107]}, "seebeck_coefficient_by_axis_microvolt_per_K": {"best conducting": {"300 K": [-608, -411, -222, -87], "600 K": [-707, -509, -314, -131], "900 K": [-749, -552, -354, -160]}, "second": {"300 K": [-612, -415, -226, -89], "600 K": [-713, -514, -319, -136], "900 K": [-757, -560, -362, -170]}, "third": {"300 K": [-607, -409, -216, -79], "600 K": [-710, -512, -316, -145], "900 K": [-769, -573, -376, -190]}}, "conductivity_over_relaxation_time_1e18_per_ohm_m_s": {"300 K": [0.027, 0.27, 2.6, 21], "600 K": [0.02, 0.2, 1.9, 16], "900 K": [0.014, 0.14, 1.4, 12]}, "conductivity_over_relaxation_time_by_axis_1e18_per_ohm_m_s": {"best conducting": {"300 K": [0.051, 0.51, 4.9, 39], "600 K": [0.037, 0.37, 3.6, 29], "900 K": [0.026, 0.26, 2.6, 22]}, "second": {"300 K": [0.021, 0.21, 2.1, 17], "600 K": [0.016, 0.16, 1.6, 13], "900 K": [0.012, 0.12, 1.2, 10]}, "third": {"300 K": [0.0082, 0.082, 0.8, 5.6], "600 K": [0.0059, 0.059, 0.57, 4.5], "900 K": [0.0044, 0.044, 0.43, 3.7]}}, "undoped_seebeck_coefficient_microvolt_per_K": {"900 K": -445}, "undoped_seebeck_coefficient_with_scattering_by_density_of_states_microvolt_per_K": {"900 K": -627}, "undoped_seebeck_coefficient_by_axis_microvolt_per_K": {"best conducting": {"900 K": -376}, "second": {"900 K": -594}, "third": {"900 K": -479}}, "undoped_conductivity_over_relaxation_time_1e18_per_ohm_m_s": {"900 K": 0.00079}, "undoped_conductivity_over_relaxation_time_by_axis_1e18_per_ohm_m_s": {"best conducting": {"900 K": 0.0015}, "second": {"900 K": 0.00064}, "third": {"900 K": 0.00024}}, "undoped_carriers_of_each_sign_per_cm3": {"900 K": 4e+16}, "fermi_level_above_the_conduction_band_bottom_eV": {"300 K": [-0.12, -0.06, 0.01, 0.12], "600 K": [-0.3, -0.19, -0.06, 0.08], "900 K": [-0.52, -0.34, -0.16, 0.04]}, "conductivity_mass_in_electron_masses": {"300 K": [1.1, 1.1, 1.1, 1.4], "600 K": [1.4, 1.4, 1.5, 1.8], "900 K": [2.0, 2.0, 2.0, 2.4]}, "seebeck_mass_in_electron_masses": {"300 K": [2.4, 2.5, 2.5, 3.1], "600 K": [2.7, 2.7, 2.7, 2.6], "900 K": [2.5, 2.5, 2.5, 2.4]}, "highest_power_factor_over_relaxation_time_1e10_W_per_m_K2_s": {"300 K": 17, "600 K": 30, "900 K": 33}, "doping_at_that_power_factor_per_cm3": {"300 K": 6e+20, "600 K": 6e+20, "900 K": 7e+20}, "seebeck_coefficient_at_that_power_factor_microvolt_per_K": {"300 K": -114, "600 K": -174, "900 K": -191}, "gap_of_these_bands_eV": 1.59}, "ground_state": {"method": "r²SCAN", "program": "dft", "energy_above_hull_meV_per_atom": 12, "magnetic_order": "none"}, "notes_on_the_results": {"notes": ["The bands are r²SCAN's, corrected by a fit to HSE06's own levels at 44 k-points. Near the edges the fit misses a point that is left out of it by about 8 meV, on average.", "The bands have a gap of 1.59 eV, against a gap of 1.16 eV in r²SCAN with spin–orbit coupling.", "Within 0.3 eV of their bottom, the conduction bands have minima at the zone-boundary point k = (0.5, 0.5, 0.5) (one valley), at the zone-boundary point k = (0.5, 0, 0) (one valley), at the zone-boundary point k = (0, 0.5, 0) (one valley, 0.08 eV higher), at the zone-boundary point k = (0.5, 0, 0.5) (one valley, 0.12 eV higher) and further off at other points. Here k is in the reciprocal axes of the conventional cell. Valleys with a barrier of under 15 meV between them count as one.", "The undoped values hang on the gap, and the coefficient above all on the assumption that electrons and holes have the same relaxation time. At 900 K they hold only for a perfect crystal, since a real one's defects can outnumber so few carriers. At 900 K the coefficient can be tens of μV/K off, since the sums count no state over 18 kT from the Fermi level. At 300 and 600 K the gap is too wide for the sums to give them."]}, "run_times": {"this_property": ["r²SCAN+SOC single point with band energies, 8 runs (16 atoms, 48 k-points): from 16 s (bands at 14 k-points) to 42 s (bands at 102 k-points) on 16 vCPUs (AMD EPYC), summing to 4.2 min.", "Gaussian-process model of a hybrid's correction to the bands, 3 runs: 2 to 4 s each on 4 vCPUs (Intel Xeon), summing to 9 s.", "HSE06+SOC single point with band energies, 2 runs (16 atoms, 3×3×3 k-mesh, light settings): 1.8 min (bands at 12 k-points) and 2.5 min (bands at 18 k-points) on 16 vCPUs (AMD EPYC).", "BoltzTraP2, band interpolation and Boltzmann transport (16 atoms, 13 bands, 478 irreducible k-points): 12 s on 4 vCPUs (Intel Xeon).", "BoltzTraP2, band interpolation and search for valleys (16 atoms, 13 bands, 478 irreducible k-points): 7 s on 4 vCPUs (Intel Xeon).", "Together these used 2.3 vCPU-hours."]}}